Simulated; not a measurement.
{"conductor": "NiAl (CsCl type)", "boundary": "Σ27 (552)[1-10] symmetric tilt boundary", "disorientation_deg": 31.6, "series": ["The resistance of grain boundaries in NiAl (CsCl type): symmetric tilt about [1-10]", "The resistance of the Σ27 (552)[1-10] symmetric tilt boundary in cubic conductors"], "method": "Landauer transmission at zero bias between two semi-infinite perfect crystals, from plane-wave PAW DFT in our DFT code, in r²SCAN, PBEsol and LAK (the meta-GGA of Lebeda, Aschebrock and Kümmel), all on one structure. The junction's potential comes from a slab of 490 atoms, with about 15 Å or more of each crystal, k-points that span 57 Å or more, Fermi–Dirac occupations at 300 K and no search for lower electronic states. Each crystal's potential comes from a bulk run of its own. The plane waves fade out smoothly around 480 eV in r²SCAN, 360 eV in PBEsol and 570 eV in LAK. The conductance per area, G, is averaged over the electrons' energies at 300 K, with the atoms at rest, and is summed over 154 inequivalent k-points in r²SCAN, which the program refined. With G₁ and G₂ the perfect crystals' ballistic conductances, the specific resistance is 1/G − (1/G₁ + 1/G₂)/2, a formula that takes the arriving electrons' directions to be randomised. 1 fΩ m² is 10⁻¹⁵ Ω m². In r²SCAN, PBEsol and LAK we left out the program's second self-consistent run, at 300 K and on refined k-points.", "structure_found_by": "The clean boundary is flat, ordered and at 0 K. 2,043 trials on interatomic potentials, ranked by the learned potential PET-MAD, proposed its forms, at the crystal's own composition. r²SCAN relaxed the best in a periodic bicrystal, whose boundaries are about 12 Å apart, and this is the lowest that ended soundly, or the simplest that ties with it. It was then set between two perfect crystals at r²SCAN's lattice, which were held at the offset of that bicrystal's grains, and r²SCAN relaxed the 18 Å between them again, in a slab with about 7 Å or more of each.", "tests": "On 15 ordered grain boundaries in 11 conductors, 25 Å of each crystal in the slab changed the resistance by at most 0.5%. Relaxing a region about 10 Å thicker around each of those boundaries changed its resistance by at most 2%. As a second code, SIESTA with TBtrans repeated 200 of our smaller ordered boundaries in PBEsol, on the same structures and by the same formula. Of those, 95 had a guest, and 183 were drawn at random. It gave no result on 2 more. Our DFT code's whole resistance differed from SIESTA's by a median 1.3%, and by at most 20%.", "lab_check": "We found no usable measurement of the resistance of a boundary or fault in such a compound. On elemental metals' clean boundaries this method missed its lab check, as in earlier studies, since real polycrystals resisted up to several times as much.", "results": {"r²SCAN": {"specific_resistance_fOhm_m2": 1.01, "conductance_per_fOhm_m2": 0.5096, "perfect_crystal's_ballistic_conductance_per_fOhm_m2": 1.05, "percent_of_channels_reflected": 51.6, "program's_estimate_of_the_k_sum's_error_in_the_conductance_percent": 0.8}, "PBEsol": {"specific_resistance_fOhm_m2": 0.97, "conductance_per_fOhm_m2": 0.5222, "perfect_crystal's_ballistic_conductance_per_fOhm_m2": 1.06, "percent_of_channels_reflected": 50.6, "program's_estimate_of_the_k_sum's_error_in_the_conductance_percent": 0.8}, "LAK": {"specific_resistance_fOhm_m2": 1.07, "conductance_per_fOhm_m2": 0.4942, "perfect_crystal's_ballistic_conductance_per_fOhm_m2": 1.05, "percent_of_channels_reflected": 53.0, "program's_estimate_of_the_k_sum's_error_in_the_conductance_percent": 0.8}}, "range_across_methods_as_percent_of_their_mean": 10.2, "resistivity_that_one_such_boundary_across_a_line_every_10_nm_would_add_uOhm_cm": {"r²SCAN": 10.1, "PBEsol": 9.7, "LAK": 10.7}, "copper_calculated_likewise": {"boundary": "Σ5 (210)[001] symmetric tilt boundary", "specific_resistance_fOhm_m2": {"r²SCAN": 0.142, "PBEsol": 0.14, "LAK": 0.146}, "this_boundary's_over_that": {"r²SCAN": 7.1, "PBEsol": 6.9, "LAK": 7.3}}, "the_boundary": {"about": "In r²SCAN, for the clean boundary in the periodic bicrystal. A bond joins unlike atoms within 3.1 Å. An atom is disturbed if its neighbours lie, as a root mean square, over a tenth of the shortest bond from their places in either grain.", "lattice_constants_A": [2.864, 2.864, 2.864], "energy_J_m2": 1.394, "excess_volume_A3_per_A2": 0.32, "repeat's_area_A2": 120.5, "the_boundary's_plane_is": "no mirror or glide plane", "disturbed_atoms_per_nm2": 51.4, "net_bonds_missing_per_nm2": 16.6, "shortest_distances_A": {"bicrystal": {"Al–Al": 2.51, "Al–Ni": 2.3, "Ni–Ni": 2.37}, "bulk": {"Al–Al": 2.86, "Al–Ni": 2.48, "Ni–Ni": 2.86}}}, "its_electrons": {"method": "r²SCAN", "percent_reflected_at_0.15_eV_below_the_Fermi_level_at_it_and_0.15_eV_above": [51, 52, 52]}, "structure": {"repeat_in_the_plane_A": [[8.0999, 0.0, 0.0], [4.05, 14.8805, 0.0]], "lower_crystal": {"fills_the_heights_below_A": 3.105, "vectors_A": [[4.05, 0.0, 0.0], [0.0, 14.8805, 0.0], [-2.025, 6.0624, 0.3897]], "atoms_A": [["Ni", 4.914, 0.022, 6.028], ["Al", 4.914, -0.805, 8.366]]}, "atoms_between_A": [["Al", 6.942, 9.67, 3.303], ["Al", 2.89, 9.668, 3.301], ["Ni", 6.942, 2.236, 3.314], ["Ni", 2.891, 2.227, 3.285], ["Al", 0.862, 0.85, 3.685], ["Al", 4.916, 0.849, 3.692], ["Ni", 4.922, 8.286, 3.694], ["Ni", 8.966, 8.287, 3.693], ["Al", 6.94, 6.908, 4.087], ["Al", 2.892, 6.909, 4.078], ["Ni", 10.984, 14.36, 4.076], ["Ni", 6.938, 14.354, 4.072], ["Al", 4.915, 12.984, 4.458], ["Al", 8.964, 12.977, 4.479], ["Ni", 4.917, 5.53, 4.473], ["Ni", 8.958, 5.534, 4.464], ["Al", 6.939, 4.159, 4.883], ["Al", 2.89, 4.161, 4.844], ["Ni", 11.003, 11.6, 4.865], ["Ni", 6.935, 11.601, 4.876], ["Al", 4.915, 10.21, 5.236], ["Al", 8.966, 10.224, 5.246], ["Ni", 4.918, 2.78, 5.246], ["Ni", 0.86, 2.781, 5.232], ["Al", 6.938, 1.413, 5.652], ["Al", 2.892, 1.407, 5.618], ["Ni", 2.888, 8.825, 5.631], ["Ni", 6.939, 8.831, 5.64], ["Al", 4.921, 7.449, 6.042], ["Al", 8.968, 7.452, 6.042], ["Ni", 4.908, 0.043, 6.047], ["Ni", 0.866, 0.035, 6.018], ["Ni", 2.904, 6.077, 6.413], ["Al", 10.983, 13.549, 6.398], ["Al", 6.945, 13.53, 6.417], ["Ni", 6.944, 6.093, 6.449], ["Ni", 4.909, 12.149, 6.775], ["Al", 8.965, 4.705, 6.805], ["Al", 4.934, 4.705, 6.82], ["Ni", 8.974, 12.15, 6.835], ["Ni", 2.893, 3.342, 7.142], ["Al", 10.982, 10.738, 7.208], ["Al", 6.945, 10.739, 7.214], ["Ni", 6.949, 3.33, 7.268], ["Al", 0.871, 1.977, 7.571], ["Ni", 4.913, 9.388, 7.551], ["Ni", 8.952, 9.394, 7.558], ["Al", 4.935, 1.978, 7.615], ["Al", 2.893, 8.026, 7.955], ["Ni", 2.916, 0.617, 7.949], ["Al", 6.946, 8.026, 7.992], ["Ni", 6.942, 0.607, 8.011], ["Al", 4.909, 14.073, 8.331], ["Ni", 8.989, 6.595, 8.397], ["Ni", 4.947, 6.609, 8.424], ["Al", 8.96, 14.054, 8.39], ["Ni", 11.01, 12.69, 8.663], ["Al", 2.913, 5.225, 8.721], ["Ni", 6.898, 12.624, 8.72], ["Al", 6.972, 5.279, 8.789], ["Al", 4.896, 11.335, 9.06], ["Ni", 8.964, 3.892, 9.163], ["Al", 8.988, 11.338, 9.156], ["Ni", 4.985, 3.915, 9.186], ["Al", 2.948, 2.552, 9.496], ["Ni", 2.9, 9.887, 9.709], ["Ni", 6.983, 9.951, 9.696], ["Al", 6.97, 2.467, 9.739], ["Ni", 0.941, 1.115, 9.833], ["Al", 8.951, 8.538, 9.832], ["Al", 4.904, 8.58, 9.862], ["Ni", 4.853, 1.106, 9.933], ["Ni", 2.952, 7.119, 10.163], ["Al", 6.92, 14.538, 10.141], ["Al", 10.894, 14.545, 10.272], ["Ni", 6.884, 7.204, 10.294], ["Ni", 4.901, 13.295, 10.708], ["Al", 10.968, 11.964, 11.035], ["Ni", 2.959, 4.668, 11.055], ["Al", 9.034, 6.078, 11.057], ["Al", 4.965, 5.971, 11.047], ["Ni", 7.047, 4.616, 11.094], ["Al", 7.103, 12.061, 11.139], ["Ni", 5.044, 10.636, 11.236], ["Al", 1.2, 3.087, 11.378], ["Ni", 9.058, 10.453, 11.381], ["Al", 4.891, 3.12, 11.429], ["Ni", 8.87, 13.782, 11.532], ["Al", 2.299, 8.472, 12.002], ["Al", 0.344, 0.694, 12.048], ["Ni", 6.038, 1.056, 12.124], ["Ni", 7.97, 8.346, 12.112], ["Al", 3.537, 0.925, 12.247], ["Al", 5.446, 8.676, 12.424], ["Ni", 11.292, 13.639, 12.814], ["Al", 7.139, 3.07, 12.885], ["Ni", 3.212, 10.468, 12.874], ["Ni", 7.074, 10.503, 12.899], ["Ni", 3.064, 3.134, 12.99], ["Ni", 9.038, 4.636, 13.112], ["Al", 7.14, 6.128, 13.103], ["Al", 5.098, 12.021, 13.138], ["Al", 9.278, 11.964, 13.19], ["Ni", 5.249, 4.658, 13.205], ["Al", 3.116, 5.742, 13.363], ["Ni", 7.228, 13.236, 13.569], ["Ni", 9.282, 7.147, 13.912], ["Al", 9.28, 14.555, 13.97], ["Ni", 5.149, 7.077, 14.117], ["Al", 5.243, 14.492, 14.15], ["Ni", 7.286, 1.063, 14.312], ["Ni", 9.259, 9.786, 14.292], ["Al", 3.226, 8.501, 14.417], ["Al", 7.214, 8.522, 14.414], ["Al", 5.109, 2.456, 14.513], ["Ni", 3.133, 1.017, 14.528], ["Al", 1.201, 2.511, 14.558], ["Ni", 5.182, 9.909, 14.652], ["Al", 3.138, 11.286, 15.098], ["Ni", 7.214, 3.861, 15.106], ["Al", 7.274, 11.257, 15.121], ["Ni", 3.19, 3.853, 15.242], ["Al", 9.247, 5.22, 15.451], ["Ni", 9.231, 12.648, 15.572], ["Al", 5.19, 5.179, 15.552], ["Ni", 5.26, 12.555, 15.548], ["Al", 11.281, 14.005, 15.838], ["Ni", 7.221, 6.56, 15.836], ["Ni", 3.152, 6.565, 15.87], ["Al", 7.236, 14.005, 15.953], ["Al", 9.25, 8.0, 16.225], ["Ni", 5.215, 0.565, 16.256], ["Ni", 1.124, 0.607, 16.302], ["Al", 5.208, 7.975, 16.327], ["Al", 7.221, 1.935, 16.615], ["Ni", 3.196, 9.34, 16.71], ["Ni", 7.224, 9.345, 16.717], ["Al", 3.179, 1.926, 16.728], ["Al", 9.261, 10.69, 17.014], ["Ni", 1.142, 3.307, 17.037], ["Ni", 5.221, 3.263, 17.052], ["Al", 5.201, 10.696, 17.071], ["Ni", 11.262, 12.106, 17.405], ["Al", 7.23, 4.669, 17.443], ["Ni", 7.241, 12.082, 17.466], ["Al", 3.179, 4.666, 17.484], ["Ni", 9.253, 6.053, 17.788], ["Al", 9.263, 13.501, 17.853], ["Al", 5.199, 13.488, 17.834], ["Ni", 5.211, 6.041, 17.868], ["Ni", 7.239, 0.003, 18.183], ["Al", 7.239, 7.408, 18.213], ["Al", 3.176, 7.409, 18.224], ["Ni", 7.227, 14.863, 18.261], ["Al", 1.154, 1.37, 18.629], ["Al", 5.21, 1.353, 18.622], ["Ni", 9.26, 8.791, 18.594], ["Ni", 5.208, 8.784, 18.651], ["Al", 7.236, 10.167, 19.025], ["Al", 3.179, 10.187, 19.01], ["Ni", 3.186, 2.733, 19.046], ["Ni", 7.229, 2.739, 18.986], ["Al", 1.157, 4.12, 19.388], ["Al", 5.212, 4.106, 19.398], ["Ni", 9.246, 11.558, 19.385], ["Ni", 5.214, 11.558, 19.392], ["Al", 7.233, 12.932, 19.795], ["Al", 11.285, 12.937, 19.768], ["Ni", 3.189, 5.485, 19.795], ["Ni", 7.237, 5.488, 19.783], ["Al", 9.26, 6.868, 20.168], ["Al", 5.21, 6.863, 20.19], ["Ni", 9.264, 14.308, 20.191], ["Ni", 5.211, 14.306, 20.188], ["Al", 3.184, 0.806, 20.578], ["Al", 7.236, 0.806, 20.556], ["Ni", 3.185, 8.25, 20.553], ["Ni", 7.229, 8.245, 20.558], ["Al", 9.262, 9.622, 20.949], ["Al", 5.207, 9.63, 20.964], ["Ni", 5.212, 2.183, 20.961], ["Ni", 1.154, 2.189, 20.955], ["Al", 3.184, 3.563, 21.357], ["Al", 7.235, 3.561, 21.343], ["Ni", 3.184, 11.01, 21.349], ["Ni", 7.241, 11.003, 21.356]], "upper_crystal": {"fills_the_heights_above_A": 21.542, "vectors_A": [[-4.05, 0.0, 0.0], [0.0, -14.8805, 0.0], [2.025, -6.0624, 0.3897]], "atoms_A": [["Ni", 7.236, 14.858, 18.229], ["Al", 7.236, 15.685, 20.568]]}}, "run_times": ["r²SCAN relaxation between two leads, in our DFT code (330 atoms): 718 s on 32 vCPUs (AMD EPYC).", "r²SCAN transmission in our DFT code (490 atoms): 698 s on one H100.", "PBEsol transmission in our DFT code (490 atoms): 503 s on one H100.", "LAK transmission in our DFT code (490 atoms): 1,744 s on one H100."]}